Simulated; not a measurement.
{"formula": "Pt6In2H", "space_group": "Fm-3m", "property": "optical response and colour of a metal", "method": {"name": "r²SCAN", "program": "dft", "known_error": "In our tests on 21 metals, its reflectance near 633 nm missed the measured one by 4 percentage points in the median, but by 19 to 28 in copper, TiN and AuAl₂, and in an earlier test by 38 in VN."}, "notes": ["The spectrum is that of independent particles, without local fields or spin–orbit coupling. The free electrons' damping isn't calculated, but taken as 0.1 eV. The transitions between bands are smeared by 0.1 eV, and their lifetimes, which would smooth peaks and dips, are left out.", "A reflectance is a flat surface's at normal incidence, and the colour is that of its mirror reflection in daylight. They and ε are means over polarisations. The film is free-standing and has that mean ε, and the sunlight is AM1.5G. The sphere is far smaller than the wavelength, and a value for a range is a mean over photon energy.", "The lowest plasmon is taken as the first energy at which ε₁ rises through zero with an ε₂ under 2, or under 5 if that zero is sharp. The strongest peak of energy loss can lie far higher. Over 8 eV ε₁ often grazes zero, so the plasmon can be many eV wide, and another zero could have counted. Its energy hasn't been tested against measurement."], "structure": {"cell": {"a": 8.088}, "sites": [["Pt", "24e", 0.2528, 0, 0], ["In", "8c", 0.25, 0.25, 0.25], ["H", "4a", 0, 0, 0]], "relaxed_in": "r²SCAN", "starting_structure": "a calculated one from the Alexandria database"}, "values": {"unscreened_plasma_energy_of_free_electrons_eV": 3.74, "lowest_plasmon_eV": 19.78, "interband_onset_eV": null, "reflectance_percent": {"450 nm": 61, "550 nm": 71, "633 nm": 70, "650 nm": 68}, "permittivity_at_633_nm": {"ε1": -6.1, "ε2": 53}, "interband_ε2": {"0.5 eV": 23, "0.75 eV": 22, "1 eV": 17, "1.25 eV": 14, "1.5 eV": 48, "2 eV": 51, "3 eV": 13, "5 eV": 6.2}, "plasmonic_quality_−ε1/ε2_at_633_nm": 0.11, "colour_CIELAB": {"L*": 87, "a*": -2, "b*": 8, "C*": 8}, "sunlight_absorbed_by_an_opaque_piece_percent": 39, "daylight_through_a_10_nm_film_percent": 13, "absorption_of_a_small_sphere_in_water_um2_per_um3": {"400 to 700 nm": 12, "700 to 1350 nm": 2.2}, "mean_interband_ε2_from_800_to_2500_nm": 23}, "ground_state": {"method": "r²SCAN", "program": "dft", "energy_above_hull_meV_per_atom": 21, "magnetic_order": "none"}, "notes_on_the_results": {"notes": ["The mean ε₁ first rises through zero at 0.67 eV, but with an ε₂ of 29 that is too damped to count as a plasmon. The lowest zero that is sharp, or has little loss, is the plasmon at 19.78 eV.", "Up to 8 eV, the mean ε₂ of the transitions between bands has a local peak of 55 at 1.7 eV. It is already over 1 at 0.3 eV, the lowest energy that is looked at, so no onset is given. A clear window, in which it stays under 1 just above the plasmon, is looked for only where the plasmon lies under 5 eV.", "Between 0.5 and 5 eV, a small sphere of it in water absorbs with its most prominent peak at 4.32 eV, where its cross-section for each volume is 68 μm² per μm³ and ε is −1.0 + 5.8i. The sphere's plasmon needs ε₁ near −3.5 and a small ε₂.", "The remaining notes are on the crystal's structure and ground state.", "Spin–orbit coupling takes the ground state's density of states at the Fermi level from 0.52 to 0.40 per eV per atom."]}, "run_times": {"this_property": ["r²SCAN single point with independent-particle optics (9 atoms, 432 k-points, 139 bands, k·p interpolation between the k-points): 20 s on 4 vCPUs (AMD EPYC)."]}}